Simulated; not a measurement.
{"formula": "Ag2Cd3P10", "space_group": "R3m", "property": "spin–orbit splittings at the band edges", "method": {"name": "r²SCAN with spin–orbit coupling", "program": "dft", "known_error": "In our tests on 11 semiconductors with no atom heavier than tellurium, r²SCAN's split-off energies were typically 5% under the measured ones (in Carrier and Wei, arXiv:cond-mat/0403409), while its gaps are usually too narrow, and its spin splittings have had only one test against measurement (Sakano et al., arXiv:1205.3005)."}, "notes": ["The bands, and so the gap, were made self-consistent with spin–orbit coupling, with no atom moved.", "Coordinates of k are in the reciprocal axes of the conventional cell.", "The remaining notes are on the crystal's structure and ground state.", "The gap in r²SCAN is typically 20 to 30% too narrow, by our tests."], "values": {"r²SCAN_gap_without_the_coupling_eV": 1.19, "r²SCAN_gap_with_the_coupling_eV": 1.18, "valence_top_at": "near k = (0.23, 0.23, 1.5)", "conduction_bottom_at": "zone-boundary point k = (0, 0.5, 1)", "valence_spin_splitting_meV": 22, "conduction_spin_splitting_meV": 0, "conduction_spin_splitting_coefficient_α_eV_Å": "under 0.05"}, "structure": {"cell": {"a": 7.642, "c": 18.471}, "sites": [["Ag", "3a", 0, 0, 0], ["Ag", "3a", 0, 0, 0.4004], ["Cd", "9b", 0.1288, 0.8712, 0.8713], ["P", "3a", 0, 0, 0.5343], ["P", "9b", 0.1598, 0.8402, 0.7293], ["P", "9b", 0.1773, 0.8227, 0.2408], ["P", "9b", 0.1782, 0.8218, 0.3592]], "relaxed_in": "r²SCAN", "starting_structure": "a guess, made by putting other elements into another crystal's structure, and relaxing or resizing it with learned potentials"}, "ground_state": {"method": "r²SCAN", "program": "dft", "energy_above_hull_meV_per_atom": 0, "magnetic_order": "none"}, "notes_on_the_results": {"notes": ["Without the coupling, neither edge is a threefold level that lies clear of the other bands, so no split-off energy is given.", "Spins at the valence edge: the band's two branches lie 22 meV apart. The edge is a valley away from the k-points at which time reversal makes them meet, so it has no linear coefficient.", "Spins at the conduction edge: the band's two branches lie within 1 meV of each other. Near the zone-boundary point k = (0, 0.5, 1) they have no splitting that is linear in k, or one with a coefficient under 0.05 eV Å. The fit gives about 0.027, which is too small to be resolved here."]}, "run_times": {"this_property": ["r²SCAN+SOC single point with band energies (15 atoms, 3×3×3 k-mesh, with a search for the band edges over many further k-points): 73 s on 16 vCPUs (Intel Xeon)."]}}